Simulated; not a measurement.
{"formula": "Mg2Ir5GaB2", "space_group": "P4/mbm", "property": "surface energy and work function", "of": {"face": "(1 1 0)", "terminations": ["2 Ga, with MgIr2 at 0.96 Å beneath it as cut", "MgIr2, with B at 0.69 Å beneath it as cut"]}, "method": {"name": "r²SCAN on a slab", "program": "dft", "known_error": "In our r²SCAN tests, work functions were 0.2 eV too low on average and up to 0.7 (37 faces of 16 crystals), and five elements' mean surface energies within 21% of measurement; compounds' are untested."}, "notes": ["The surface stress is rough: in our test on one face of a metal, it went from 0.8 to 1.9 N/m with the mesh and the thickness.", "The cut breaks 20.6 Ir–Ga (2.58 Å), 20.6 Mg–Ir (2.81 Å), 10.3 Ir–Ir (3.01 Å) and 5.1 Mg–B (2.63 Å) bonds per nm², for the two new faces together.", "The slab's two sides differ, so its energy and stress are their means, and any pair of numbers is in the order of the terminations.", "The slab is bare and stoichiometric. A learned potential (PET-OMat) chose its cut and starting positions, from which r²SCAN relaxed it, with its middle held. A reconstruction may have been missed, and no other thickness was tried.", "The values leave out spin–orbit coupling."], "caution": "Some of these results are doubtful; see the notes after them.", "values": {"mean_surface_energy_J_per_m2": 2.09, "work_function_eV": [4.09, 4.82], "mean_tensile_surface_stress_averaged_over_directions_N_per_m": 2.3, "outer_atoms_move_out_from_slab_middle_A": [{"Ga": -0.12}, {"Mg": -0.15, "Ir": -0.25}]}, "structure": {"cell": {"a": 9.399, "c": 2.926}, "sites": [["Mg", "4g", 0.1762, 0.6762, 0], ["Ir", "2c", 0, 0.5, 0.5], ["Ir", "8j", 0.0717, 0.2147, 0.5], ["Ga", "2a", 0, 0, 0], ["B", "4g", 0.3742, 0.8742, 0]], "relaxed_in": "r²SCAN", "starting_structure": "a calculated one from the Materials Project", "slab": {"atoms": 40, "thickness_A": 13.3, "surface_cell": {"a": 2.93, "b": 13.29, "gamma": 90.0}}}, "ground_state": {"method": "r²SCAN", "program": "dft", "energy_above_hull_meV_per_atom": 0, "magnetic_order": "none"}, "notes_on_the_results": {"notes": ["The final run, on a finer mesh than the relaxation's, leaves forces of up to 0.12 eV/Å, so the moves are rough.", "Another cut of this face gives 1.95 J/m²."]}, "run_times": {"this_property": ["The learned potential PET-OMat, first guess at the structure, which DFT may not use (20 atoms): 9 s on 4 vCPUs (AMD EPYC).", "The learned potential PET-OMat, screening and relaxations of candidate slabs, 3 runs (at most 112 atoms): from 38 s (1 face) to 3.7 min (9 faces) on 16 vCPUs (AMD EPYC), summing to 5.8 min.", "r²SCAN relaxation in a fixed cell, 5 runs (cell with vacuum): from 53 s (40 atoms, 39 k-points, 5 steps) to 4.0 min (60 atoms, 26 k-points, 7 steps) on 16 vCPUs, summing to 9.3 min.", "r²SCAN relaxation in a fixed cell (60 atoms, 26 k-points, cell with vacuum, 5 steps): 8 s on one H100 GPU.", "r²SCAN single point, 5 runs: from 36 s (20 atoms, 950 k-points) to 4.4 min (60 atoms, 57 k-points, cell with vacuum) on 16 vCPUs, summing to 10 min.", "r²SCAN single point, 2 runs: 5 s (40 atoms, 500 k-points) and 7 s (80 atoms, 50 k-points, cell with vacuum) on one H100 GPU.", "r²SCAN single point, 2 runs: 3.0 min (20 atoms, 912 k-points) and 12 min (40 atoms, 114 k-points, cell with vacuum) on 4 vCPUs (Intel Xeon Platinum 8259CL).", "r²SCAN single point (20 atoms, 798 k-points): 7.5 min on 4 vCPUs (AMD EPYC 7571).", "Together these used 8.2 vCPU-hours and 20 s of an H100.", "These runs were for 6 cuts of its faces together."]}}